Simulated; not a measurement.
{"formula": "Rb4KAg3F12", "space_group": "I4/mmm", "property": "band gap", "method": {"name": "HSE06, without phonons or spin–orbit coupling", "program": "dft", "known_error": "We have no test on such magnets, and in our tests on 44 magnetic insulators of 3d metals HSE06 missed the measured gap by 0.7 eV on average."}, "notes": ["The remaining notes are on the crystal's structure and ground state.", "r²SCAN can choose the wrong magnetic order, or give one to a crystal that really has none."], "caution": "The crystal's structure or ground state is in some doubt; see the notes after the results.", "values": {"band_gap_eV": 1.27, "gap_type": null, "least_direct_gap_eV": null, "sizes_of_the_largest_moments_within_atomic_spheres_μB": {"Ag": 0.93, "F": 0.16}}, "structure": {"cell": {"a": 8.951, "c": 8.788}, "sites": [["Rb", "8f", 0.25, 0.25, 0.25], ["K", "2a", 0, 0, 0], ["Ag", "2b", 0, 0, 0.5], ["Ag", "4c", 0, 0.5, 0], ["F", "4d", 0, 0.5, 0.25], ["F", "4e", 0, 0, 0.2691], ["F", "8i", 0.2738, 0, 0], ["F", "8j", 0.2616, 0.5, 0]], "relaxed_in": "r²SCAN", "starting_structure": "a calculated one from the Alexandria database"}, "ground_state": {"method": "r²SCAN", "program": "dft", "energy_above_hull_meV_per_atom": 9, "band_gap_eV": 0.36, "magnetic_order": "antiferromagnetic", "kind_of_order_is_decided_in_this_method": false}, "notes_on_the_results": {"notes": ["Whether the gap is direct is left open, since the calculated cell, of 40 atoms, is nearly 8 copies of a smaller one, whose bands it folds together.", "The remaining notes are on the crystal's structure and ground state.", "The crystal's relaxation began in space group Im-3m with 20 atoms in the primitive cell, and didn't keep that symmetry.", "The magnetic order is undecided, since the states that were compared may fill their orbitals differently.", "Against the structure on which the magnetic orders were first compared, the lowest one's relaxation strains the crystal by up to 1.0% and shifts atoms by up to 0.10 Å."]}, "run_times": {"this_property": ["HSE06 single point with band energies (40 atoms, 8 k-points, bands at 4 k-points, spin-polarised): 74 s on 32 vCPUs (Intel Xeon)."]}}